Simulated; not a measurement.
{"material": "Pmmn Ag₃Sn(100) on Pm-3m MgAu(111)", "family": "joints between two conductors", "design": {"substrate": "MgAu", "film": "Ag3Sn", "fit": 1}, "method": "One abrupt interface between two stoichiometric slabs in vacuum, at 0 K, with the film strained to the substrate. Indices are on the axes of each space group's standard setting. Each crystal was relaxed beforehand in r²SCAN+rVV10 in VASP. The learned potential PET-MAD ranked its faces and endings, and with D3 chose the arrangement, and but for magnetic metals and some other magnets set the film's thinning and inner displacements and each slab's far face, which DFT holds as they are. r²SCAN+rVV10 in our DFT code (PAW, 480 eV, dipole correction) relaxed up to 6 Å on each side of the interface, and the same atoms of each slab alone, for up to three pairs of endings. The values are those of the pair with the highest work of separation less the cost of its two cuts, which is the potential's less what the bare slabs gain in DFT.", "check_against_measurements": {"summary": "The works were compared with published values for 30 pairs. The 6 pairs of solid elements, whose values rest on estimated surface energies, were 0.27 J/m² off (root mean square), but the 24 of a metal on a carbide, nitride or boride, mostly measured as liquid drops and then raised by 28% (the median by which the solid metals' calculated surface energies exceed their liquids' measured surface tensions), were 1.3 J/m² too high on average, and their differences hardly beat predicting none (1.15 against 1.26 J/m²). The work functions of 41 faces, nearly all of elements, were 0.31 eV off, and 0.11 eV too low on average. Works between other compounds, and the distance, are unchecked. About a fifth of the library was added after this comparison: most of its magnets, ordered alloys and semimetals, every crystal of over 24 atoms, and those with Pr, Nd or a noble gas.", "properties": {"work of separation": {"bar": "missed, with an error in a change of 1.18 J/m², against a bar of 0.45 and 1.44 for predicting no change", "least_change_taken_as_resolved": "1.45 J/m²"}, "contact potential": {"bar": "missed, with an error in a change of 0.41 eV, against a bar of 0.30 and 0.82 for predicting no change", "least_change_taken_as_resolved": "0.45 eV"}}}, "warnings": ["Nothing tests how far the two crystals would react in time, or whether this interface could be grown. Other faces, endings or oxygen contents can give very different values."], "substrate": {"formula": "MgAu", "space_group": "Pm-3m", "lattice_lengths_A": [3.253, 3.253, 3.253], "face": "(111)", "cells_in_the_ending": 1, "outer_planes_before_relaxing": "Au, Mg at 0.9 Å, Au at 1.9 Å, Mg at 2.8 Å", "on_the_relaxed_bare_face": "each element's outermost atom lies at a depth of 0.0 Å for Au and 0.5 Å for Mg", "bare_work_function_eV": 4.37}, "film": {"formula": "Ag3Sn", "space_group": "Pmmn", "lattice_lengths_A": [4.764, 6.022, 5.165], "face": "(100)", "cells_in_the_ending": 1, "outer_planes_before_relaxing": "Ag₃Sn, Ag₃Sn at 2.4 Å", "on_the_relaxed_bare_face": "each element's outermost atom lies at a depth of 0.0 Å for Sn and 0.1 Å for Ag", "note": "The lattice lengths are the unstrained crystal's, and the bare levels the strained film's.", "bare_work_function_eV": 4.52}, "fit": "4 cells of Ag₃Sn(100) on 7 of MgAu(111), with [012] along [2-31], in 128.3 Å² and 178 atoms; the film is strained by +2.1% and +1.1% in the plane and −1.4% along its normal", "values": {"work_of_separation_J_per_m2": 1.76, "shortest_distance_across_A": 2.64, "contact_potential_eV": 0.15}, "standard_errors": {}, "definitions": {"work_of_separation_J_per_m2": "The energy to part the interface into two relaxed slabs, with the film still strained.", "shortest_distance_across_A": "The shortest distance between an atom of the substrate and one of the film.", "contact_potential_eV": "The film's work function less the substrate's, on the bare faces that join."}, "search": ["the learned potential PET-MAD, with D3's dispersion, relaxed 32 placings of 2 pairs of endings, and has a work of separation of 1.92 J/m² for this one", "MgAu ends, before relaxing and in one cell of its face, in Au, Mg at 0.9 Å, Au at 1.9 Å, Mg at 2.8 Å", "Ag₃Sn ends, before relaxing and in one cell of its face, in Ag₃Sn, Ag₃Sn at 2.4 Å"], "other_endings": ["in the same DFT with MgAu ending in Mg, Au at 0.9 Å, Mg at 1.9 Å, Au at 2.8 Å, which ranks 0.21 J/m² behind: contact potential +0.96 eV and work of separation 1.57 J/m², with a bare work function of 3.55 eV for MgAu and Ag–Mg nearest across (its joined cell's furthest atom, of Ag, moved 1.21 Å; less sure, for a rearranged joined cell and a slab that may have changed form)"], "bonding": "shortest distance across 2.64 Å (Sn–Au, the film's atom first); contacts within 1.17 times their covalent radii and 0.7 Å of both atoms' shortest: Sn–Au 3.9 per nm² at 2.64–3.03 Å, Ag–Au 15.6 per nm² at 2.69–3.26 Å, Ag–Mg 9.4 per nm² at 2.90–3.24 Å, Sn–Mg 1.6 per nm² at 3.19–3.22 Å", "structure": {"cell_A": [[-2.3, 11.953, 0.0], [-9.202, -7.969, 0.0], [0.0, 0.0, 38.4]], "symbols": "Mg Au Mg Au Mg Au Mg Au Mg Au Mg Au Mg Au Mg Au Mg Au Mg Au Mg Au Mg Au Mg Au Mg Au Mg Au Mg Au Mg Au Mg Au Mg Au Mg Au Mg Au Mg Au Mg Au Mg Au Mg Au Mg Au Mg Au Mg Au Mg Au Mg Au Mg Au Mg Au Mg Au Mg Au Mg Au Mg Au Mg Au Mg Au Mg Au Mg Au Mg Au Mg Au Mg Au Mg Au Mg Au Mg Au Mg Au Mg Au Mg Au Ag Ag Ag Sn Ag Ag Ag Sn Ag Ag Ag Sn Ag Ag Ag Sn Ag Ag Ag Sn Ag Ag Ag Sn Ag Ag Ag Sn Ag Ag Ag Sn Ag Ag Ag Sn Ag Ag Ag Sn Ag Ag Ag Sn Ag Ag Ag Sn Ag Ag Ag Sn Ag Ag Ag Sn Ag Ag Ag Sn Ag Ag Ag Sn Ag Ag Ag Sn Ag Ag Ag Sn Ag Ag Ag Sn Ag Ag Ag Sn", "substrate_atoms": 98, "positions_from_the_learned_potential_A": [[-6.9, -1.33, 7.37], [-4.6, -2.66, 8.23], [-6.9, -3.98, 9.12], [-6.9, -1.33, 10.16], [-4.6, -2.66, 11.04], [-6.9, -3.99, 11.97], [-6.9, -1.33, 12.93], [-4.6, -2.66, 13.87], [-6.91, -3.96, 14.79], [-6.96, -1.34, 15.81], [-4.6, -2.59, 16.64], [-7.04, -3.91, 17.56], [-6.84, -1.38, 18.75], [-4.23, -2.21, 19.27], [-9.2, 2.66, 7.37], [-6.9, 1.33, 8.23], [-9.2, -0.0, 9.12], [-9.2, 2.65, 10.16], [-6.9, 1.33, 11.04], [-9.2, -0.0, 11.97], [-9.2, 2.66, 12.93], [-6.9, 1.33, 13.87], [-9.22, 0.01, 14.81], [-9.17, 2.71, 15.76], [-6.89, 1.34, 16.62], [-9.1, -0.09, 17.59], [-9.29, 2.67, 18.65], [-6.94, 1.34, 19.28], [-4.6, 2.66, 7.37], [-2.3, 1.33, 8.23], [-4.6, -0.0, 9.12], [-4.6, 2.65, 10.16], [-2.3, 1.33, 11.04], [-4.6, -0.0, 11.97], [-4.6, 2.66, 12.93], [-2.3, 1.33, 13.87], [-4.6, -0.02, 14.84], [-4.56, 2.62, 15.79], [-2.28, 1.23, 16.61], [-4.59, 0.11, 17.7], [-4.6, 2.72, 18.75], [-2.28, 1.25, 19.28], [-6.9, 6.64, 7.37], [-4.6, 5.31, 8.23], [-6.9, 3.98, 9.12], [-6.9, 6.64, 10.16], [-4.6, 5.31, 11.04], [-6.9, 3.98, 11.97], [-6.9, 6.64, 12.93], [-4.6, 5.31, 13.87], [-6.87, 3.99, 14.83], [-6.88, 6.71, 15.73], [-4.67, 5.28, 16.66], [-7.0, 3.95, 17.67], [-7.09, 7.08, 18.66], [-5.18, 5.37, 19.31], [-9.2, -5.31, 7.37], [-9.2, 5.31, 8.23], [-0.0, -0.0, 9.12], [-9.2, -5.31, 10.16], [-9.2, 5.31, 11.04], [-2.3, 11.95, 11.97], [-9.2, -5.31, 12.93], [-9.2, 5.31, 13.87], [-11.49, 3.97, 14.76], [-9.21, -5.32, 15.72], [-9.14, 5.4, 16.61], [-9.09, -7.87, 17.5], [-9.2, -5.31, 18.64], [-9.15, 5.38, 19.27], [-2.3, 6.64, 7.37], [-9.2, -2.66, 8.23], [-2.3, 3.98, 9.12], [-2.3, 6.64, 10.16], [-9.2, -2.66, 11.04], [-2.3, 3.98, 11.97], [-2.3, 6.64, 12.93], [-9.2, -2.66, 13.87], [-2.32, 3.98, 14.78], [-2.38, 6.63, 15.79], [-9.31, -2.66, 16.6], [-2.3, 3.82, 17.55], [-2.6, 6.22, 18.72], [-9.28, -2.68, 19.25], [-2.3, -1.33, 7.37], [-2.3, 9.3, 8.23], [-4.6, 7.97, 9.12], [-2.3, -1.33, 10.16], [-2.3, 9.3, 11.04], [-4.6, 7.97, 11.97], [-2.3, -1.33, 12.93], [-2.3, 9.3, 13.87], [-4.6, 7.97, 14.83], [-2.24, -1.39, 15.78], [-2.23, 9.27, 16.66], [-4.57, 7.98, 17.72], [-1.73, -1.41, 18.79], [-1.98, 8.74, 19.29], [-6.3, 2.93, 30.78], [-3.44, 2.0, 30.77], [-5.79, -0.03, 30.77], [-8.62, 0.96, 31.03], [-6.33, -1.69, 28.47], [-4.58, 3.35, 28.48], [-6.96, 1.29, 28.47], [-4.06, 0.34, 28.47], [-6.31, 2.95, 26.11], [-3.49, 1.99, 26.11], [-5.78, -0.0, 26.11], [-8.64, 0.98, 26.11], [-6.31, -1.6, 23.82], [-4.66, 3.33, 23.83], [-6.92, 1.31, 23.62], [-4.07, 0.33, 23.79], [-6.3, 3.16, 21.32], [-3.67, 2.03, 21.52], [-5.65, -0.08, 21.31], [-8.83, 0.86, 21.25], [-1.7, 6.91, 30.78], [-8.05, -1.98, 30.77], [-1.19, 3.95, 30.77], [-4.02, 4.94, 31.03], [-1.73, 2.3, 28.47], [-9.18, -0.63, 28.48], [-2.36, 5.28, 28.47], [-8.66, -3.64, 28.47], [-1.71, 6.93, 26.11], [-8.09, -1.99, 26.11], [-1.18, 3.98, 26.11], [-4.04, 4.96, 26.11], [-1.76, 2.32, 23.74], [-9.19, -0.65, 23.78], [-2.22, 5.27, 23.82], [-8.64, -3.66, 23.76], [-1.62, 6.74, 21.39], [-7.94, -1.9, 21.53], [-1.26, 3.76, 21.3], [-3.87, 4.94, 21.57], [-2.85, -1.05, 30.78], [-2.29, 9.97, 30.77], [-4.64, 7.94, 30.77], [-5.17, -3.03, 31.03], [-5.18, 6.28, 28.47], [-1.13, -0.63, 28.48], [-3.51, -2.69, 28.47], [-2.91, 8.31, 28.47], [-2.86, -1.04, 26.11], [-2.34, 9.96, 26.11], [-4.63, 7.97, 26.11], [-5.19, -3.01, 26.11], [-5.27, 6.38, 23.65], [-1.18, -0.61, 23.82], [-3.4, -2.7, 23.67], [-2.94, 8.22, 23.71], [-2.85, -0.88, 21.43], [-2.48, 10.04, 21.6], [-4.54, 8.04, 20.85], [-5.28, -3.13, 21.53], [-7.45, -5.04, 30.78], [-6.9, 5.99, 30.77], [-9.25, 3.95, 30.77], [-0.57, 0.96, 31.03], [-9.78, 2.3, 28.47], [-5.73, -4.62, 28.48], [-8.11, -6.68, 28.47], [-7.51, 4.32, 28.47], [-7.46, -5.02, 26.11], [-6.94, 5.98, 26.11], [-9.23, 3.98, 26.11], [-0.59, 0.98, 26.11], [-9.83, 2.28, 23.83], [-5.79, -4.72, 23.82], [-8.06, -6.67, 23.74], [-7.5, 4.3, 23.77], [-7.63, -4.82, 21.31], [-7.17, 5.95, 21.36], [-9.2, 3.74, 21.5], [-0.38, 0.91, 21.27]], "relaxed_positions_A": [[-6.9, -1.33, 7.37], [-4.6, -2.66, 8.23], [-6.9, -3.98, 9.12], [-6.9, -1.33, 10.16], [-4.6, -2.66, 11.04], [-6.9, -3.99, 11.97], [-6.9, -1.33, 12.93], [-4.6, -2.66, 13.87], [-6.9, -3.96, 14.78], [-6.97, -1.33, 15.81], [-4.61, -2.57, 16.65], [-7.04, -3.91, 17.55], [-6.83, -1.39, 18.74], [-4.22, -2.19, 19.28], [-9.2, 2.66, 7.37], [-6.9, 1.33, 8.23], [-9.2, -0.0, 9.12], [-9.2, 2.65, 10.16], [-6.9, 1.33, 11.04], [-9.2, -0.0, 11.97], [-9.2, 2.66, 12.93], [-6.9, 1.33, 13.87], [-9.21, 0.02, 14.81], [-9.16, 2.72, 15.78], [-6.88, 1.34, 16.64], [-9.11, -0.1, 17.62], [-9.28, 2.67, 18.65], [-6.92, 1.33, 19.29], [-4.6, 2.66, 7.37], [-2.3, 1.33, 8.23], [-4.6, -0.0, 9.12], [-4.6, 2.65, 10.16], [-2.3, 1.33, 11.04], [-4.6, -0.0, 11.97], [-4.6, 2.66, 12.93], [-2.3, 1.33, 13.87], [-4.6, -0.03, 14.84], [-4.54, 2.61, 15.79], [-2.28, 1.23, 16.62], [-4.58, 0.12, 17.72], [-4.59, 2.72, 18.75], [-2.25, 1.22, 19.3], [-6.9, 6.64, 7.37], [-4.6, 5.31, 8.23], [-6.9, 3.98, 9.12], [-6.9, 6.64, 10.16], [-4.6, 5.31, 11.04], [-6.9, 3.98, 11.97], [-6.9, 6.64, 12.93], [-4.6, 5.31, 13.87], [-6.87, 3.99, 14.83], [-6.88, 6.7, 15.77], [-4.65, 5.27, 16.66], [-7.0, 3.98, 17.68], [-7.09, 7.09, 18.68], [-5.19, 5.37, 19.32], [-9.2, -5.31, 7.37], [-9.2, 5.31, 8.23], [-0.0, -0.0, 9.12], [-9.2, -5.31, 10.16], [-9.2, 5.31, 11.04], [-2.3, 11.95, 11.97], [-9.2, -5.31, 12.93], [-9.2, 5.31, 13.87], [-11.49, 3.97, 14.77], [-9.2, -5.32, 15.73], [-9.15, 5.4, 16.62], [-9.11, -7.87, 17.52], [-9.19, -5.3, 18.65], [-9.13, 5.39, 19.29], [-2.3, 6.64, 7.37], [-9.2, -2.66, 8.23], [-2.3, 3.98, 9.12], [-2.3, 6.64, 10.16], [-9.2, -2.66, 11.04], [-2.3, 3.98, 11.97], [-2.3, 6.64, 12.93], [-9.2, -2.66, 13.87], [-2.31, 3.99, 14.78], [-2.35, 6.65, 15.78], [-9.31, -2.66, 16.61], [-2.31, 3.82, 17.56], [-2.6, 6.23, 18.7], [-9.27, -2.66, 19.28], [-2.3, -1.33, 7.37], [-2.3, 9.3, 8.23], [-4.6, 7.97, 9.12], [-2.3, -1.33, 10.16], [-2.3, 9.3, 11.04], [-4.6, 7.97, 11.97], [-2.3, -1.33, 12.93], [-2.3, 9.3, 13.87], [-4.6, 7.96, 14.82], [-2.23, -1.4, 15.79], [-2.21, 9.27, 16.67], [-4.6, 7.98, 17.67], [-1.71, -1.43, 18.8], [-1.97, 8.72, 19.32], [-6.28, 2.93, 30.79], [-3.43, 2.0, 30.78], [-5.78, -0.03, 30.78], [-8.6, 0.96, 31.04], [-6.31, -1.69, 28.48], [-4.56, 3.35, 28.49], [-6.94, 1.29, 28.48], [-4.04, 0.34, 28.48], [-6.3, 2.95, 26.12], [-3.47, 1.99, 26.12], [-5.76, -0.0, 26.12], [-8.62, 0.98, 26.12], [-6.3, -1.6, 23.83], [-4.65, 3.33, 23.83], [-6.9, 1.3, 23.63], [-4.04, 0.31, 23.8], [-6.32, 3.15, 21.31], [-3.69, 2.03, 21.51], [-5.64, -0.08, 21.32], [-8.84, 0.87, 21.25], [-1.68, 6.91, 30.79], [-8.03, -1.98, 30.78], [-1.18, 3.95, 30.78], [-4.0, 4.94, 31.04], [-1.71, 2.3, 28.48], [-9.16, -0.64, 28.49], [-2.34, 5.28, 28.48], [-8.64, -3.64, 28.48], [-1.69, 6.93, 26.12], [-8.07, -1.99, 26.12], [-1.16, 3.98, 26.12], [-4.02, 4.96, 26.12], [-1.74, 2.33, 23.74], [-9.18, -0.65, 23.78], [-2.21, 5.25, 23.82], [-8.63, -3.65, 23.78], [-1.62, 6.72, 21.39], [-7.91, -1.88, 21.53], [-1.28, 3.76, 21.27], [-3.88, 4.94, 21.57], [-2.83, -1.05, 30.79], [-2.28, 9.97, 30.78], [-4.63, 7.94, 30.78], [-5.15, -3.03, 31.04], [-5.16, 6.28, 28.48], [-1.11, -0.64, 28.49], [-3.49, -2.69, 28.48], [-2.89, 8.31, 28.48], [-2.84, -1.04, 26.12], [-2.32, 9.96, 26.12], [-4.61, 7.97, 26.12], [-5.17, -3.01, 26.12], [-5.26, 6.38, 23.64], [-1.17, -0.6, 23.82], [-3.36, -2.72, 23.66], [-2.91, 8.22, 23.74], [-2.84, -0.88, 21.41], [-2.48, 10.04, 21.61], [-4.54, 8.04, 20.8], [-5.27, -3.13, 21.53], [-7.43, -5.04, 30.79], [-6.88, 5.99, 30.78], [-9.23, 3.95, 30.78], [-0.55, 0.96, 31.04], [-9.76, 2.3, 28.48], [-5.71, -4.62, 28.49], [-8.09, -6.68, 28.48], [-7.49, 4.32, 28.48], [-7.45, -5.02, 26.12], [-6.92, 5.98, 26.12], [-9.21, 3.98, 26.12], [-0.57, 0.98, 26.12], [-9.81, 2.29, 23.83], [-5.78, -4.72, 23.81], [-8.03, -6.68, 23.77], [-7.48, 4.29, 23.78], [-7.64, -4.81, 21.3], [-7.17, 5.95, 21.37], [-9.2, 3.74, 21.49], [-0.39, 0.94, 21.33]], "largest_force_eV_per_A": 0.034}, "run_times": ["structure search with the learned potential PET-MAD and D3 (178 atoms): 485 s on 16 vCPUs (AMD EPYC).", "r²SCAN+rVV10 relaxation of a slab in our DFT code, 5 runs (80 to 178 atoms): 72 to 560 s each on 16 vCPUs (AMD EPYC, Intel Xeon).", "r²SCAN+rVV10 single point of a slab in our DFT code, 2 runs (178 atoms): 486 to 566 s each on 60 vCPUs (Intel Xeon).", "r²SCAN+rVV10 single point of a slab in our DFT code, 3 runs (80 to 98 atoms): 148 to 184 s each on 16 vCPUs (AMD EPYC, Intel Xeon)."]}